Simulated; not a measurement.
{"formula": "Mg4PdGa", "space_group": "I422", "property": "orbital make-up of the electronic states", "method": {"name": "r²SCAN, with Löwdin's projections of the states", "program": "our DFT code", "known_error": "In our tests on 61 crystals, our DFT code and VASP agreed within 0.05 eV on a centre and 1 point on a share nine times in ten, but another choice of orbitals often changes a share by 10 to 60% of itself, and typically moves a centre by 0.1 eV, or by 0.3 for an early metal's d and 0.7 for a metal's p."}, "notes": ["Our DFT code projects the states on free atoms' orbitals, made orthogonal by Löwdin's method, and our own script averages over energy, so counts and shares are approximate.", "A shell's centre is the mean energy of the middle 80% of its filled states, over all its element's atoms, and its marks are the means around their 10% and 90% points. Its count includes its share of the bonds, so a formally empty shell has one too.", "Energies are from the Fermi level, and states are counted down to −12 eV, or −17 for Ga 4s and Ga 4p. A shell may have gaps between its marks, so its centre is a mean and needn't be a level. Weight in a distant band can pull a mark far out, and the centre too.", "Densities of states are of both spins, and are converged to about 5%, except beside narrow peaks and in dips. Those at the Fermi level are averaged over about 0.1 eV, so beside a steep edge they take in its tail."], "caution": "Some of these results are doubtful; see the notes after them.", "values": {"filled_shells": {"Pd 4d": {"electrons_per_atom": 9.6, "centre_eV": -3.62, "lower_mark_eV": -4.5, "upper_mark_eV": -2.5}, "Ga 4s": {"electrons_per_atom": 1.5, "centre_eV": -6.98, "lower_mark_eV": -8.5, "upper_mark_eV": -2.4}, "Ga 4p": {"electrons_per_atom": 3.5, "centre_eV": -2.93, "lower_mark_eV": -5.3, "upper_mark_eV": -0.7}}, "states_at_the_fermi_level_per_eV_per_atom": 0.31, "mean_states_per_eV_per_atom_in_ranges_from_the_fermi_level": {"−1.5 to 0 eV": 0.33, "−0.3 to 0 eV": 0.3, "0 to 0.3 eV": 0.35, "0 to 1.5 eV": 0.33}, "shares_at_the_fermi_level_percent": {"Ga 4p": 24, "Pd 4d": 7, "Ga 4s": 4, "the rest": 65}, "states_at_the_fermi_level_per_eV_per_atom_of_its_element": {"Pd 4d": 0.13, "Ga 4s": 0.076, "Ga 4p": 0.43}}, "structure": {"cell": {"a": 6.649, "c": 5.2}, "sites": [["Mg", "8j", 0.163, 0.663, 0.25], ["Pd", "2a", 0, 0, 0], ["Ga", "2b", 0, 0, 0.5]], "relaxed_in": "r²SCAN", "starting_structure": "a calculated one from the Alexandria database"}, "ground_state": {"method": "r²SCAN", "program": "our DFT code", "energy_above_hull_meV_per_atom": 0, "magnetic_order": "none"}, "notes_on_the_results": {"notes": ["Within 1.5 eV of the Fermi level the density of states, per eV and atom and averaged over about 0.1 eV, is highest (0.43) at −0.65 eV. Within 1.5 eV of the Fermi level it is lowest (0.17) at −1.35 eV.", "The rest of the states lies in shells that aren't named, such as most elements' outer s, or in no orbital, as between the atoms. At the Fermi level it is so large that the named shells are a poor description. Most metals' empty p shells aren't projected on, so their neighbours' counts and shares take in part of that weight."]}, "run_times": {"this_property": ["Our DFT code, r²SCAN single point with density of states (6 atoms, 9×9×9 k-mesh, 16×16×16 k-mesh for the density of states): 17 s on 16 vCPUs (AMD EPYC)."]}}